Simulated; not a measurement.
{"material": "amorphous Sc₀.₉Sr₀.₁O₁.₄₅ on 4H-SiC", "family": "amorphous insulators on GaN and silicon carbide", "design": {"channel": "4H-SiC", "host": "Sc", "guest": "Sr", "share": 0.1, "nitrogen": 0}, "what": "one periodic stack of amorphous Sc₀.₉Sr₀.₁O₁.₄₅ and 4H-SiC(0001), with two interfaces", "formula": "Sc36Sr4C120H24O70Si120", "method": "Quenched from the melt with the learned potential PET-MAD, and partly relaxed in r²SCAN with the channel's inner planes held. The barriers use this stack's line-up, HSE06 edges for the channel, and dielectric-dependent PBE0 edges for the vibrating glass. The channel is two mirrored halves, whose backs are capped with hydrogen and face each other across a gap.", "check_against_measurements": {"summary": "Barriers for holes were compared with 18 photoemission values from three groups, mostly of simple oxides on GaN. A change of insulator within one group's values was 0.63 eV off, against 1.03 eV for predicting no change, but among the metal oxides alone it was hardly better than predicting no change. Barriers for electrons failed the same check (1.6 eV off, no better than no change), and oxynitrides, the interface's own dipole and the other properties are unchecked.", "properties": {"barrier for holes": {"bar": "missed, with an error in a change of 0.63 eV, where 0.5 was allowed and predicting no change gives 1.03", "least_change_taken_as_resolved": "0.65 eV"}}, "failed": {"barrier for electrons": "an error in a change of 1.63 eV, against a bar of 0.50 and 1.60 for predicting no change"}}, "known_limit": "Against 12 measured cases on GaN and SiC, ten of this method's conduction edges were within about 0.8 eV, as often high as low. MgO's was about 3 eV too low, and that of an oxide of Al and Ti 1.5 eV too high. So a change in the barrier for electrons between insulators was no better than predicting none.", "caveats": ["By our own rule, a cell is partly crystallised if its cations' strongest Bragg peak is over half a perfect crystal's. Glassy ones have 0.15 to 0.4 of it, and some lie between.", "The hybrid's gaps of these glasses can miss those of real films by about 2 eV either way. Silica's is 9.9 eV against a measured 8.9 (Afanas'ev and Stesmans, 2000), and MgO's barriers on GaN are 2.3 eV for holes and 0.1 for electrons, against a measured 1.2 and 2.8 (Supardan and colleagues, 2019)."], "quench_ps": 13.8, "partly_crystallised": false, "strongest_bragg_peak_of_the_cations": 0.323, "barriers_ev": {"electrons": 0.619, "holes": 2.156}, "r2scan_gap_at_one_k_point_ev": 1.864, "largest_force_left_ev_angstrom": 0.053, "structure_from_learned_potential": {"lattice_angstrom": [[9.228, 5.328, 0.0], [-9.228, 5.328, 0.0], [0.0, 0.0, 46.345]], "sites_fractional": [["Si", 0.0015, 0.4994, 0.5918], ["Si", 0.1664, 0.8283, 0.5902], ["Si", 0.0059, 0.0049, 0.5904], ["Si", 0.1721, 0.3361, 0.5913], ["Si", 0.3387, 0.6662, 0.5925], ["Si", 0.333, 0.1606, 0.5911], ["Si", 0.5018, 0.4981, 0.5928], ["Si", 0.672, 0.8349, 0.5921], ["Si", 0.5036, 0.9987, 0.5931], ["Si", 0.6673, 0.3322, 0.591], ["Si", 0.8373, 0.6678, 0.5912], ["Si", 0.8407, 0.1684, 0.5924], ["C", 0.1698, 0.6632, 0.5778], ["C", 0.3363, 0.9965, 0.5778], ["C", 0.1715, 0.169, 0.5773], ["C", 0.3388, 0.5014, 0.578], ["C", 0.5042, 0.8338, 0.5788], ["C", 0.4999, 0.3314, 0.5782], ["C", 0.6684, 0.6658, 0.5788], ["C", 0.8363, 0.0007, 0.5777], ["C", 0.6701, 0.1658, 0.579], ["C", 0.8348, 0.4997, 0.578], ["C", 0.0018, 0.8344, 0.5774], ["C", 0.0033, 0.3343, 0.578], ["Si", 0.1674, 0.6656, 0.5372], ["Si", 0.3342, 0.9994, 0.5371], ["Si", 0.1676, 0.1672, 0.5368], ["Si", 0.3344, 0.5004, 0.5373], ["Si", 0.5005, 0.8335, 0.5376], ["Si", 0.4996, 0.3332, 0.5373], ["Si", 0.6666, 0.6664, 0.5375], ["Si", 0.8334, 0.0001, 0.5371], ["Si", 0.6671, 0.1661, 0.5376], ["Si", 0.8336, 0.5, 0.5371], ["Si", 0.0, 0.8335, 0.5368], ["Si", 0.0003, 0.3335, 0.5373], ["C", 0.1667, 0.5, 0.5235], ["C", 0.3333, 0.8333, 0.5235], ["C", 0.1667, 1.0, 0.5235], ["C", 0.3333, 0.3333, 0.5235], ["C", 0.5, 0.6667, 0.5235], ["C", 0.5, 0.1667, 0.5235], ["C", 0.6667, 0.5, 0.5235], ["C", 0.8333, 0.8333, 0.5235], ["C", 0.6667, 1.0, 0.5235], ["C", 0.8333, 0.3333, 0.5235], ["C", 0.0, 0.6667, 0.5235], ["C", 0.0, 0.1667, 0.5235], ["Si", 0.1667, 0.5, 0.4827], ["Si", 0.3333, 0.8333, 0.4827], ["Si", 0.1667, 1.0, 0.4827], ["Si", 0.3333, 0.3333, 0.4827], ["Si", 0.5, 0.6667, 0.4827], ["Si", 0.5, 0.1667, 0.4827], ["Si", 0.6667, 0.5, 0.4827], ["Si", 0.8333, 0.8333, 0.4827], ["Si", 0.6667, 1.0, 0.4827], ["Si", 0.8333, 0.3333, 0.4827], ["Si", 0.0, 0.6667, 0.4827], ["Si", 0.0, 0.1667, 0.4827], ["C", 0.1667, 0.6667, 0.469], ["C", 0.3333, 0.0, 0.469], ["C", 0.1667, 0.1667, 0.469], ["C", 0.3333, 0.5, 0.469], ["C", 0.5, 0.8333, 0.469], ["C", 0.5, 0.3333, 0.469], ["C", 0.6667, 0.6667, 0.469], ["C", 0.8333, 0.0, 0.469], ["C", 0.6667, 0.1667, 0.469], ["C", 0.8333, 0.5, 0.469], ["C", 0.0, 0.8333, 0.469], ["C", 0.0, 0.3333, 0.469], ["Si", 0.1667, 0.6667, 0.4283], ["Si", 0.3333, 0.0, 0.4283], ["Si", 0.1667, 0.1667, 0.4283], ["Si", 0.3333, 0.5, 0.4283], ["Si", 0.5, 0.8333, 0.4283], ["Si", 0.5, 0.3333, 0.4283], ["Si", 0.6667, 0.6667, 0.4283], ["Si", 0.8333, 0.0, 0.4283], ["Si", 0.6667, 0.1667, 0.4283], ["Si", 0.8333, 0.5, 0.4283], ["Si", 0.0, 0.8333, 0.4283], ["Si", 0.0, 0.3333, 0.4283], ["C", 1.0, 0.5, 0.4149], ["C", 0.1667, 0.8333, 0.4149], ["C", 0.0, 0.0, 0.4149], ["C", 0.1667, 0.3333, 0.4149], ["C", 0.3333, 0.6667, 0.4149], ["C", 0.3333, 0.1667, 0.4149], ["C", 0.5, 0.5, 0.4149], ["C", 0.6667, 0.8333, 0.4149], ["C", 0.5, 1.0, 0.4149], ["C", 0.6667, 0.3333, 0.4149], ["C", 0.8333, 0.6667, 0.4149], ["C", 0.8333, 0.1667, 0.4149], ["Si", 1.0, 0.5, 0.374], ["Si", 0.1667, 0.8333, 0.374], ["Si", 0.0, 0.0, 0.374], ["Si", 0.1667, 0.3333, 0.374], ["Si", 0.3333, 0.6667, 0.374], ["Si", 0.3333, 0.1667, 0.374], ["Si", 0.5, 0.5, 0.374], ["Si", 0.6667, 0.8333, 0.374], ["Si", 0.5, 1.0, 0.374], ["Si", 0.6667, 0.3333, 0.374], ["Si", 0.8333, 0.6667, 0.374], ["Si", 0.8333, 0.1667, 0.374], ["C", 0.1667, 0.6667, 0.3604], ["C", 0.3333, 0.0, 0.3604], ["C", 0.1667, 0.1667, 0.3604], ["C", 0.3333, 0.5, 0.3604], ["C", 0.5, 0.8333, 0.3604], ["C", 0.5, 0.3333, 0.3604], ["C", 0.6667, 0.6667, 0.3604], ["C", 0.8333, 0.0, 0.3604], ["C", 0.6667, 0.1667, 0.3604], ["C", 0.8333, 0.5, 0.3604], ["C", 0.0, 0.8333, 0.3604], ["C", 0.0, 0.3333, 0.3604], ["H", 0.1667, 0.6667, 0.3373], ["H", 0.3333, 0.0, 0.3373], ["H", 0.1667, 0.1667, 0.3373], ["H", 0.3333, 0.5, 0.3373], ["H", 0.5, 0.8333, 0.3373], ["H", 0.5, 0.3333, 0.3373], ["H", 0.6667, 0.6667, 0.3373], ["H", 0.8333, 0.0, 0.3373], ["H", 0.6667, 0.1667, 0.3373], ["H", 0.8333, 0.5, 0.3373], ["H", 0.0, 0.8333, 0.3373], ["H", 0.0, 0.3333, 0.3373], ["Si", 0.9956, 0.5025, 0.9985], ["Si", 0.163, 0.835, 0.9994], ["Si", 0.999, 0.0033, 0.0074], ["Si", 0.1659, 0.344, 0.997], ["Si", 0.3339, 0.6711, 0.9994], ["Si", 0.3348, 0.1668, 0.9978], ["Si", 0.4985, 0.5039, 0.9997], ["Si", 0.6664, 0.834, 0.0005], ["Si", 0.5018, 0.9991, 0.9989], ["Si", 0.662, 0.335, 0.0003], ["Si", 0.8264, 0.6653, 0.0009], ["Si", 0.8296, 0.1714, 0.9992], ["C", 0.1631, 0.6679, 0.0127], ["C", 0.3323, 0.9996, 0.0125], ["C", 0.1671, 0.1724, 0.0115], ["C", 0.3312, 0.5026, 0.0133], ["C", 0.5008, 0.8343, 0.0138], ["C", 0.496, 0.3346, 0.0133], ["C", 0.6646, 0.6684, 0.0145], ["C", 0.8323, 0.0047, 0.0135], ["C", 0.6643, 0.1682, 0.0138], ["C", 0.8316, 0.5016, 0.0137], ["C", 0.9965, 0.8342, 0.014], ["C", 0.998, 0.3368, 0.0122], ["Si", 0.1661, 0.6666, 0.0538], ["Si", 0.334, 0.0, 0.0536], ["Si", 0.1679, 0.169, 0.0542], ["Si", 0.3328, 0.5006, 0.0538], ["Si", 0.4997, 0.833, 0.0542], ["Si", 0.4993, 0.3332, 0.0539], ["Si", 0.6655, 0.6662, 0.0546], ["Si", 0.8325, 0.0009, 0.055], ["Si", 0.6661, 0.167, 0.0541], ["Si", 0.8331, 0.4998, 0.0543], ["Si", 0.9996, 0.8328, 0.0551], ["Si", 0.9999, 0.3348, 0.0536], ["C", 0.1667, 0.5, 0.0678], ["C", 0.3333, 0.8333, 0.0678], ["C", 0.1667, 1.0, 0.0678], ["C", 0.3333, 0.3333, 0.0678], ["C", 0.5, 0.6667, 0.0678], ["C", 0.5, 0.1667, 0.0678], ["C", 0.6667, 0.5, 0.0678], ["C", 0.8333, 0.8333, 0.0678], ["C", 0.6667, 1.0, 0.0678], ["C", 0.8333, 0.3333, 0.0678], ["C", 0.0, 0.6667, 0.0678], ["C", 0.0, 0.1667, 0.0678], ["Si", 0.1667, 0.5, 0.1087], ["Si", 0.3333, 0.8333, 0.1087], ["Si", 0.1667, 1.0, 0.1087], ["Si", 0.3333, 0.3333, 0.1087], ["Si", 0.5, 0.6667, 0.1087], ["Si", 0.5, 0.1667, 0.1087], ["Si", 0.6667, 0.5, 0.1087], ["Si", 0.8333, 0.8333, 0.1087], ["Si", 0.6667, 1.0, 0.1087], ["Si", 0.8333, 0.3333, 0.1087], ["Si", 0.0, 0.6667, 0.1087], ["Si", 0.0, 0.1667, 0.1087], ["C", 0.1667, 0.6667, 0.1223], ["C", 0.3333, 0.0, 0.1223], ["C", 0.1667, 0.1667, 0.1223], ["C", 0.3333, 0.5, 0.1223], ["C", 0.5, 0.8333, 0.1223], ["C", 0.5, 0.3333, 0.1223], ["C", 0.6667, 0.6667, 0.1223], ["C", 0.8333, 0.0, 0.1223], ["C", 0.6667, 0.1667, 0.1223], ["C", 0.8333, 0.5, 0.1223], ["C", 0.0, 0.8333, 0.1223], ["C", 0.0, 0.3333, 0.1223], ["Si", 0.1667, 0.6667, 0.163], ["Si", 0.3333, 0.0, 0.163], ["Si", 0.1667, 0.1667, 0.163], ["Si", 0.3333, 0.5, 0.163], ["Si", 0.5, 0.8333, 0.163], ["Si", 0.5, 0.3333, 0.163], ["Si", 0.6667, 0.6667, 0.163], ["Si", 0.8333, 0.0, 0.163], ["Si", 0.6667, 0.1667, 0.163], ["Si", 0.8333, 0.5, 0.163], ["Si", 0.0, 0.8333, 0.163], ["Si", 0.0, 0.3333, 0.163], ["C", 1.0, 0.5, 0.1765], ["C", 0.1667, 0.8333, 0.1765], ["C", 0.0, 0.0, 0.1765], ["C", 0.1667, 0.3333, 0.1765], ["C", 0.3333, 0.6667, 0.1765], ["C", 0.3333, 0.1667, 0.1765], ["C", 0.5, 0.5, 0.1765], ["C", 0.6667, 0.8333, 0.1765], ["C", 0.5, 1.0, 0.1765], ["C", 0.6667, 0.3333, 0.1765], ["C", 0.8333, 0.6667, 0.1765], ["C", 0.8333, 0.1667, 0.1765], ["Si", 1.0, 0.5, 0.2173], ["Si", 0.1667, 0.8333, 0.2173], ["Si", 0.0, 0.0, 0.2173], ["Si", 0.1667, 0.3333, 0.2173], ["Si", 0.3333, 0.6667, 0.2173], ["Si", 0.3333, 0.1667, 0.2173], ["Si", 0.5, 0.5, 0.2173], ["Si", 0.6667, 0.8333, 0.2173], ["Si", 0.5, 1.0, 0.2173], ["Si", 0.6667, 0.3333, 0.2173], ["Si", 0.8333, 0.6667, 0.2173], ["Si", 0.8333, 0.1667, 0.2173], ["C", 0.1667, 0.6667, 0.2309], ["C", 0.3333, 0.0, 0.2309], ["C", 0.1667, 0.1667, 0.2309], ["C", 0.3333, 0.5, 0.2309], ["C", 0.5, 0.8333, 0.2309], ["C", 0.5, 0.3333, 0.2309], ["C", 0.6667, 0.6667, 0.2309], ["C", 0.8333, 0.0, 0.2309], ["C", 0.6667, 0.1667, 0.2309], ["C", 0.8333, 0.5, 0.2309], ["C", 0.0, 0.8333, 0.2309], ["C", 0.0, 0.3333, 0.2309], ["H", 0.1667, 0.6667, 0.254], ["H", 0.3333, 0.0, 0.254], ["H", 0.1667, 0.1667, 0.254], ["H", 0.3333, 0.5, 0.254], ["H", 0.5, 0.8333, 0.254], ["H", 0.5, 0.3333, 0.254], ["H", 0.6667, 0.6667, 0.254], ["H", 0.8333, 0.0, 0.254], ["H", 0.6667, 0.1667, 0.254], ["H", 0.8333, 0.5, 0.254], ["H", 0.0, 0.8333, 0.254], ["H", 0.0, 0.3333, 0.254], ["O", 0.1582, 0.8338, 0.7865], ["Sc", 0.822, 0.777, 0.8334], ["Sc", 0.6618, 0.675, 0.9383], ["Sc", 0.1951, 0.5533, 0.9359], ["Sc", 0.5389, 0.6703, 0.6567], ["Sc", 0.3657, 0.2874, 0.7682], ["O", 0.687, 0.845, 0.9657], ["Sc", 0.4111, 0.7827, 0.7059], ["O", 0.1374, 0.8314, 0.9646], ["O", 0.2012, 0.9112, 0.732], ["O", 0.491, 0.9707, 0.7307], ["Sc", 0.9094, 0.8572, 0.6532], ["Sc", 0.2662, 0.0145, 0.8083], ["O", 0.8189, 0.4263, 0.9017], ["O", 0.3241, 0.2373, 0.8269], ["O", 0.8528, 0.166, 0.6277], ["O", 0.8994, 0.672, 0.8539], ["O", 0.6917, 0.1106, 0.8474], ["O", 0.7322, 0.7094, 0.6785], ["O", 0.1708, 0.3663, 0.9622], ["Sc", 0.0494, 0.1985, 0.6554], ["O", 0.5086, 0.5196, 0.9649], ["O", 0.9103, 0.7523, 0.7269], ["O", 0.7311, 0.1783, 0.6856], ["O", 0.5931, 0.8545, 0.6834], ["O", 0.2575, 0.7735, 0.679], ["O", 0.0703, 0.3795, 0.6769], ["O", 0.6149, 0.6161, 0.8499], ["O", 0.289, 0.3997, 0.7508], ["O", 0.3339, 0.1443, 0.6264], ["Sc", 0.4389, 0.6181, 0.7642], ["O", 0.8444, 0.672, 0.627], ["O", 0.9595, 0.5536, 0.6855], ["Sc", 0.5189, 0.424, 0.829], ["O", 0.8226, 0.6656, 0.9659], ["O", 0.995, 0.503, 0.6274], ["Sc", 0.7384, 0.8921, 0.7778], ["O", 0.4061, 0.7615, 0.855], ["O", 0.1742, 0.3412, 0.6261], ["O", 0.3312, 0.6784, 0.9646], ["O", 0.8184, 0.1692, 0.964], ["O", 0.6234, 0.1371, 0.9142], ["O", 0.8873, 0.1239, 0.7935], ["Sc", 0.3076, 0.9526, 0.6506], ["O", 0.6116, 0.3567, 0.8582], ["Sc", 0.0723, 0.7597, 0.7025], ["Sc", 0.2171, 0.4019, 0.7085], ["O", 0.8651, 0.75, 0.9125], ["O", 0.5162, 0.4758, 0.7873], ["Sc", 0.2584, 0.0931, 0.7063], ["O", 0.1592, 0.8162, 0.6249], ["O", 0.8943, 0.9879, 0.7449], ["O", 0.6788, 0.8379, 0.628], ["O", 0.3622, 0.581, 0.6852], ["O", 0.7111, 0.8918, 0.8245], ["O", 0.4991, 0.7992, 0.7875], ["Sc", 0.4769, 0.6544, 0.8829], ["O", 0.8803, 0.0105, 0.6755], ["O", 0.8576, 0.066, 0.9119], ["Sc", 0.9831, 0.6819, 0.9381], ["O", 0.5128, 0.9911, 0.9643], ["Sc", 0.7823, 0.3098, 0.9394], ["Sc", 0.5223, 0.907, 0.8264], ["O", 0.504, 0.4939, 0.6289], ["Sc", 0.5772, 0.1731, 0.7136], ["Sc", 0.1707, 0.5718, 0.6556], ["Sc", 0.4875, 0.308, 0.6518], ["Sc", 0.8169, 0.5012, 0.6523], ["Sc", 0.0266, 0.8758, 0.7608], ["O", 0.31, 0.6781, 0.7427], ["O", 0.2298, 0.9545, 0.8496], ["Sc", 0.8542, 0.0871, 0.8348], ["O", 0.1747, 0.0919, 0.9023], ["O", 0.0141, 0.0203, 0.6255], ["Sc", 0.6983, 0.0291, 0.6561], ["O", 0.8576, 0.805, 0.7913], ["O", 0.643, 0.4113, 0.6792], ["Sr", 0.6852, 0.5242, 0.7261], ["O", 0.622, 0.7359, 0.7421], ["O", 0.9714, 0.0025, 0.8555], ["O", 0.6644, 0.3414, 0.9654], ["O", 0.4157, 0.1192, 0.68], ["Sc", 0.6732, 0.9843, 0.9349], ["O", 0.9862, 0.5027, 0.9617], ["O", 0.5052, 0.9961, 0.6292], ["Sc", 0.6842, 0.2398, 0.8771], ["Sc", 0.7708, 0.8614, 0.7091], ["Sr", 0.3366, 0.9818, 0.9315], ["Sc", 0.1959, 0.1076, 0.8604], ["Sc", 0.7369, 0.5516, 0.8817], ["O", 0.6621, 0.3372, 0.6265], ["Sc", 0.9516, 0.9663, 0.9011], ["O", 0.5933, 0.7964, 0.9123], ["O", 0.2113, 0.235, 0.688], ["O", 0.746, 0.3373, 0.7321], ["Sr", 0.1454, 0.7023, 0.8624], ["O", 0.289, 0.5182, 0.9026], ["O", 0.3467, 0.6612, 0.628], ["Sc", 0.8967, 0.3495, 0.7058], ["O", 0.4403, 0.0106, 0.7995], ["O", 0.5685, 0.5317, 0.9057], ["O", 0.1027, 0.9198, 0.6763], ["O", 0.43, 0.2331, 0.7334], ["Sc", 0.3506, 0.8684, 0.7635], ["O", 0.0241, 0.3127, 0.7318], ["O", 0.1676, 0.1021, 0.7744], ["Sc", 0.0264, 0.1835, 0.7614], ["O", 0.3308, 0.1607, 0.9633], ["O", 0.1462, 0.6973, 0.9145], ["Sr", 0.3401, 0.3388, 0.9296]]}, "structure_after_r2scan": {"lattice_angstrom": [[9.228, 5.328, 0.0], [-9.228, 5.328, 0.0], [0.0, 0.0, 46.345]], "sites_fractional": [["Si", 0.0009, 0.4987, 0.5918], ["Si", 0.1653, 0.828, 0.59], ["Si", 0.0047, 0.0037, 0.5903], ["Si", 0.1703, 0.3361, 0.5916], ["Si", 0.3389, 0.6655, 0.5919], ["Si", 0.3317, 0.159, 0.591], ["Si", 0.5005, 0.4959, 0.5924], ["Si", 0.6708, 0.8331, 0.5918], ["Si", 0.5022, 0.9972, 0.5928], ["Si", 0.6669, 0.3307, 0.5908], ["Si", 0.8361, 0.6663, 0.591], ["Si", 0.839, 0.1665, 0.5923], ["C", 0.1693, 0.6628, 0.5779], ["C", 0.3353, 0.9956, 0.5776], ["C", 0.1705, 0.1688, 0.5776], ["C", 0.3374, 0.4997, 0.578], ["C", 0.5037, 0.833, 0.5785], ["C", 0.4993, 0.3297, 0.5782], ["C", 0.6674, 0.6643, 0.5787], ["C", 0.8353, 0.9994, 0.5777], ["C", 0.6692, 0.1646, 0.579], ["C", 0.8344, 0.4988, 0.578], ["C", 0.0007, 0.8336, 0.5774], ["C", 0.0019, 0.3332, 0.5781], ["Si", 0.1673, 0.6654, 0.5372], ["Si", 0.3341, 0.9992, 0.537], ["Si", 0.1675, 0.1674, 0.537], ["Si", 0.3341, 0.4999, 0.5373], ["Si", 0.5005, 0.8334, 0.5374], ["Si", 0.4994, 0.3328, 0.5372], ["Si", 0.6664, 0.6661, 0.5374], ["Si", 0.8333, 0.9998, 0.5371], ["Si", 0.667, 0.1659, 0.5376], ["Si", 0.8336, 0.4998, 0.5371], ["Si", 0.9997, 0.8334, 0.5368], ["Si", 0.0001, 0.3333, 0.5373], ["C", 0.1667, 0.5, 0.5235], ["C", 0.3333, 0.8333, 0.5235], ["C", 0.1667, 1.0, 0.5235], ["C", 0.3333, 0.3333, 0.5235], ["C", 0.5, 0.6667, 0.5235], ["C", 0.5, 0.1667, 0.5235], ["C", 0.6667, 0.5, 0.5235], ["C", 0.8333, 0.8333, 0.5235], ["C", 0.6667, 1.0, 0.5235], ["C", 0.8333, 0.3333, 0.5235], ["C", 0.0, 0.6667, 0.5235], ["C", 0.0, 0.1667, 0.5235], ["Si", 0.1667, 0.5, 0.4827], ["Si", 0.3333, 0.8333, 0.4827], ["Si", 0.1667, 1.0, 0.4827], ["Si", 0.3333, 0.3333, 0.4827], ["Si", 0.5, 0.6667, 0.4827], ["Si", 0.5, 0.1667, 0.4827], ["Si", 0.6667, 0.5, 0.4827], ["Si", 0.8333, 0.8333, 0.4827], ["Si", 0.6667, 1.0, 0.4827], ["Si", 0.8333, 0.3333, 0.4827], ["Si", 0.0, 0.6667, 0.4827], ["Si", 0.0, 0.1667, 0.4827], ["C", 0.1667, 0.6667, 0.469], ["C", 0.3333, 0.0, 0.469], ["C", 0.1667, 0.1667, 0.469], ["C", 0.3333, 0.5, 0.469], ["C", 0.5, 0.8333, 0.469], ["C", 0.5, 0.3333, 0.469], ["C", 0.6667, 0.6667, 0.469], ["C", 0.8333, 0.0, 0.469], ["C", 0.6667, 0.1667, 0.469], ["C", 0.8333, 0.5, 0.469], ["C", 0.0, 0.8333, 0.469], ["C", 0.0, 0.3333, 0.469], ["Si", 0.1667, 0.6667, 0.4283], ["Si", 0.3333, 0.0, 0.4283], ["Si", 0.1667, 0.1667, 0.4283], ["Si", 0.3333, 0.5, 0.4283], ["Si", 0.5, 0.8333, 0.4283], ["Si", 0.5, 0.3333, 0.4283], ["Si", 0.6667, 0.6667, 0.4283], ["Si", 0.8333, 0.0, 0.4283], ["Si", 0.6667, 0.1667, 0.4283], ["Si", 0.8333, 0.5, 0.4283], ["Si", 0.0, 0.8333, 0.4283], ["Si", 0.0, 0.3333, 0.4283], ["C", 1.0, 0.5, 0.4149], ["C", 0.1667, 0.8333, 0.4149], ["C", 0.0, 0.0, 0.4149], ["C", 0.1667, 0.3333, 0.4149], ["C", 0.3333, 0.6667, 0.4149], ["C", 0.3333, 0.1667, 0.4149], ["C", 0.5, 0.5, 0.4149], ["C", 0.6667, 0.8333, 0.4149], ["C", 0.5, 1.0, 0.4149], ["C", 0.6667, 0.3333, 0.4149], ["C", 0.8333, 0.6667, 0.4149], ["C", 0.8333, 0.1667, 0.4149], ["Si", 1.0, 0.5, 0.374], ["Si", 0.1667, 0.8333, 0.374], ["Si", 0.0, 0.0, 0.374], ["Si", 0.1667, 0.3333, 0.374], ["Si", 0.3333, 0.6667, 0.374], ["Si", 0.3333, 0.1667, 0.374], ["Si", 0.5, 0.5, 0.374], ["Si", 0.6667, 0.8333, 0.374], ["Si", 0.5, 1.0, 0.374], ["Si", 0.6667, 0.3333, 0.374], ["Si", 0.8333, 0.6667, 0.374], ["Si", 0.8333, 0.1667, 0.374], ["C", 0.1667, 0.6667, 0.3604], ["C", 0.3333, 0.0, 0.3604], ["C", 0.1667, 0.1667, 0.3604], ["C", 0.3333, 0.5, 0.3604], ["C", 0.5, 0.8333, 0.3604], ["C", 0.5, 0.3333, 0.3604], ["C", 0.6667, 0.6667, 0.3604], ["C", 0.8333, 0.0, 0.3604], ["C", 0.6667, 0.1667, 0.3604], ["C", 0.8333, 0.5, 0.3604], ["C", 0.0, 0.8333, 0.3604], ["C", 0.0, 0.3333, 0.3604], ["H", 0.1667, 0.6667, 0.3373], ["H", 0.3333, 0.0, 0.3373], ["H", 0.1667, 0.1667, 0.3373], ["H", 0.3333, 0.5, 0.3373], ["H", 0.5, 0.8333, 0.3373], ["H", 0.5, 0.3333, 0.3373], ["H", 0.6667, 0.6667, 0.3373], ["H", 0.8333, 0.0, 0.3373], ["H", 0.6667, 0.1667, 0.3373], ["H", 0.8333, 0.5, 0.3373], ["H", 0.0, 0.8333, 0.3373], ["H", 0.0, 0.3333, 0.3373], ["Si", 0.9954, 0.5013, 0.9986], ["Si", 0.1627, 0.8346, 0.9996], ["Si", 0.9989, 0.0027, 0.0073], ["Si", 0.1656, 0.3425, 0.9972], ["Si", 0.3335, 0.6703, 0.9992], ["Si", 0.334, 0.1659, 0.9979], ["Si", 0.4982, 0.5031, 0.9996], ["Si", 0.6665, 0.8333, 0.0005], ["Si", 0.5016, 0.9984, 0.9989], ["Si", 0.6619, 0.3345, 0.0001], ["Si", 0.8263, 0.6649, 0.0009], ["Si", 0.8294, 0.1702, 0.9991], ["C", 0.1631, 0.6674, 0.0126], ["C", 0.3323, 0.9991, 0.0124], ["C", 0.1669, 0.1717, 0.0116], ["C", 0.3313, 0.5021, 0.0131], ["C", 0.5006, 0.8336, 0.0137], ["C", 0.4961, 0.3342, 0.0131], ["C", 0.6643, 0.6677, 0.0144], ["C", 0.8321, 0.0039, 0.0135], ["C", 0.6641, 0.1678, 0.0136], ["C", 0.8314, 0.501, 0.0135], ["C", 0.9963, 0.8338, 0.014], ["C", 0.9976, 0.3356, 0.0121], ["Si", 0.1661, 0.6664, 0.0537], ["Si", 0.334, 0.9998, 0.0535], ["Si", 0.1676, 0.1686, 0.0542], ["Si", 0.3328, 0.5005, 0.0537], ["Si", 0.4996, 0.8326, 0.0541], ["Si", 0.4993, 0.3331, 0.0538], ["Si", 0.6653, 0.6661, 0.0545], ["Si", 0.8325, 0.0008, 0.055], ["Si", 0.6661, 0.167, 0.054], ["Si", 0.833, 0.4996, 0.0541], ["Si", 0.9994, 0.8327, 0.0551], ["Si", 0.9997, 0.3345, 0.0535], ["C", 0.1667, 0.5, 0.0678], ["C", 0.3333, 0.8333, 0.0678], ["C", 0.1667, 1.0, 0.0678], ["C", 0.3333, 0.3333, 0.0678], ["C", 0.5, 0.6667, 0.0678], ["C", 0.5, 0.1667, 0.0678], ["C", 0.6667, 0.5, 0.0678], ["C", 0.8333, 0.8333, 0.0678], ["C", 0.6667, 1.0, 0.0678], ["C", 0.8333, 0.3333, 0.0678], ["C", 0.0, 0.6667, 0.0678], ["C", 0.0, 0.1667, 0.0678], ["Si", 0.1667, 0.5, 0.1087], ["Si", 0.3333, 0.8333, 0.1087], ["Si", 0.1667, 1.0, 0.1087], ["Si", 0.3333, 0.3333, 0.1087], ["Si", 0.5, 0.6667, 0.1087], ["Si", 0.5, 0.1667, 0.1087], ["Si", 0.6667, 0.5, 0.1087], ["Si", 0.8333, 0.8333, 0.1087], ["Si", 0.6667, 1.0, 0.1087], ["Si", 0.8333, 0.3333, 0.1087], ["Si", 0.0, 0.6667, 0.1087], ["Si", 0.0, 0.1667, 0.1087], ["C", 0.1667, 0.6667, 0.1223], ["C", 0.3333, 0.0, 0.1223], ["C", 0.1667, 0.1667, 0.1223], ["C", 0.3333, 0.5, 0.1223], ["C", 0.5, 0.8333, 0.1223], ["C", 0.5, 0.3333, 0.1223], ["C", 0.6667, 0.6667, 0.1223], ["C", 0.8333, 0.0, 0.1223], ["C", 0.6667, 0.1667, 0.1223], ["C", 0.8333, 0.5, 0.1223], ["C", 0.0, 0.8333, 0.1223], ["C", 0.0, 0.3333, 0.1223], ["Si", 0.1667, 0.6667, 0.163], ["Si", 0.3333, 0.0, 0.163], ["Si", 0.1667, 0.1667, 0.163], ["Si", 0.3333, 0.5, 0.163], ["Si", 0.5, 0.8333, 0.163], ["Si", 0.5, 0.3333, 0.163], ["Si", 0.6667, 0.6667, 0.163], ["Si", 0.8333, 0.0, 0.163], ["Si", 0.6667, 0.1667, 0.163], ["Si", 0.8333, 0.5, 0.163], ["Si", 0.0, 0.8333, 0.163], ["Si", 0.0, 0.3333, 0.163], ["C", 1.0, 0.5, 0.1765], ["C", 0.1667, 0.8333, 0.1765], ["C", 0.0, 0.0, 0.1765], ["C", 0.1667, 0.3333, 0.1765], ["C", 0.3333, 0.6667, 0.1765], ["C", 0.3333, 0.1667, 0.1765], ["C", 0.5, 0.5, 0.1765], ["C", 0.6667, 0.8333, 0.1765], ["C", 0.5, 1.0, 0.1765], ["C", 0.6667, 0.3333, 0.1765], ["C", 0.8333, 0.6667, 0.1765], ["C", 0.8333, 0.1667, 0.1765], ["Si", 1.0, 0.5, 0.2173], ["Si", 0.1667, 0.8333, 0.2173], ["Si", 0.0, 0.0, 0.2173], ["Si", 0.1667, 0.3333, 0.2173], ["Si", 0.3333, 0.6667, 0.2173], ["Si", 0.3333, 0.1667, 0.2173], ["Si", 0.5, 0.5, 0.2173], ["Si", 0.6667, 0.8333, 0.2173], ["Si", 0.5, 1.0, 0.2173], ["Si", 0.6667, 0.3333, 0.2173], ["Si", 0.8333, 0.6667, 0.2173], ["Si", 0.8333, 0.1667, 0.2173], ["C", 0.1667, 0.6667, 0.2309], ["C", 0.3333, 0.0, 0.2309], ["C", 0.1667, 0.1667, 0.2309], ["C", 0.3333, 0.5, 0.2309], ["C", 0.5, 0.8333, 0.2309], ["C", 0.5, 0.3333, 0.2309], ["C", 0.6667, 0.6667, 0.2309], ["C", 0.8333, 0.0, 0.2309], ["C", 0.6667, 0.1667, 0.2309], ["C", 0.8333, 0.5, 0.2309], ["C", 0.0, 0.8333, 0.2309], ["C", 0.0, 0.3333, 0.2309], ["H", 0.1667, 0.6667, 0.254], ["H", 0.3333, 0.0, 0.254], ["H", 0.1667, 0.1667, 0.254], ["H", 0.3333, 0.5, 0.254], ["H", 0.5, 0.8333, 0.254], ["H", 0.5, 0.3333, 0.254], ["H", 0.6667, 0.6667, 0.254], ["H", 0.8333, 0.0, 0.254], ["H", 0.6667, 0.1667, 0.254], ["H", 0.8333, 0.5, 0.254], ["H", 0.0, 0.8333, 0.254], ["H", 0.0, 0.3333, 0.254], ["O", 0.1508, 0.8195, 0.7859], ["Sc", 0.8169, 0.7677, 0.8331], ["Sc", 0.6611, 0.6719, 0.9386], ["Sc", 0.1936, 0.5479, 0.9364], ["Sc", 0.5382, 0.6651, 0.6558], ["Sc", 0.3597, 0.2763, 0.7688], ["O", 0.688, 0.8438, 0.9655], ["Sc", 0.4049, 0.7694, 0.7051], ["O", 0.137, 0.8302, 0.9646], ["O", 0.1964, 0.9005, 0.7317], ["O", 0.482, 0.9565, 0.7301], ["Sc", 0.9077, 0.8535, 0.6527], ["Sc", 0.2588, 0.0007, 0.8075], ["O", 0.8178, 0.419, 0.901], ["O", 0.3209, 0.2278, 0.8258], ["O", 0.8489, 0.162, 0.6277], ["O", 0.8955, 0.6624, 0.8532], ["O", 0.6855, 0.1009, 0.8471], ["O", 0.7306, 0.7043, 0.6778], ["O", 0.1699, 0.3634, 0.9622], ["Sc", 0.0434, 0.1932, 0.6552], ["O", 0.5074, 0.5176, 0.9648], ["O", 0.9062, 0.7493, 0.7261], ["O", 0.7207, 0.1685, 0.6855], ["O", 0.588, 0.8453, 0.683], ["O", 0.2512, 0.7606, 0.6783], ["O", 0.0612, 0.3711, 0.6775], ["O", 0.6113, 0.6073, 0.8498], ["O", 0.2768, 0.3842, 0.7518], ["O", 0.3312, 0.141, 0.6263], ["Sc", 0.4357, 0.6076, 0.7642], ["O", 0.8417, 0.6682, 0.6269], ["O", 0.9438, 0.5426, 0.6875], ["Sc", 0.516, 0.4151, 0.8289], ["O", 0.823, 0.6655, 0.9659], ["O", 0.9959, 0.5022, 0.6276], ["Sc", 0.7343, 0.8829, 0.7776], ["O", 0.4018, 0.7515, 0.8544], ["O", 0.1699, 0.3463, 0.6268], ["O", 0.3308, 0.6768, 0.9644], ["O", 0.8181, 0.1664, 0.9638], ["O", 0.6198, 0.1327, 0.9143], ["O", 0.8886, 0.1164, 0.7942], ["Sc", 0.3044, 0.9461, 0.6505], ["O", 0.6087, 0.3486, 0.8581], ["Sc", 0.0685, 0.7506, 0.702], ["Sc", 0.2072, 0.3934, 0.7093], ["O", 0.8641, 0.7452, 0.912], ["O", 0.5116, 0.4663, 0.7871], ["Sc", 0.2512, 0.0849, 0.7062], ["O", 0.156, 0.8176, 0.6246], ["O", 0.8894, 0.9803, 0.7449], ["O", 0.6771, 0.8346, 0.6277], ["O", 0.3564, 0.5683, 0.6843], ["O", 0.7059, 0.8823, 0.824], ["O", 0.4946, 0.7876, 0.7871], ["Sc", 0.4752, 0.648, 0.8831], ["O", 0.8752, 0.0048, 0.6753], ["O", 0.8541, 0.0628, 0.9107], ["Sc", 0.984, 0.6803, 0.9386], ["O", 0.5125, 0.9894, 0.9643], ["Sc", 0.7817, 0.3061, 0.9395], ["Sc", 0.5176, 0.898, 0.826], ["O", 0.5015, 0.489, 0.6286], ["Sc", 0.5671, 0.1611, 0.714], ["Sc", 0.175, 0.5568, 0.6541], ["Sc", 0.4868, 0.3029, 0.6511], ["Sc", 0.8152, 0.4976, 0.6523], ["Sc", 0.0206, 0.8662, 0.7604], ["O", 0.3043, 0.6629, 0.742], ["O", 0.2251, 0.9449, 0.849], ["Sc", 0.8484, 0.0764, 0.8351], ["O", 0.1729, 0.0878, 0.9014], ["O", 0.0123, 0.0186, 0.6255], ["Sc", 0.6927, 0.0224, 0.6555], ["O", 0.851, 0.7933, 0.7908], ["O", 0.6379, 0.4069, 0.6788], ["Sr", 0.6867, 0.5178, 0.7254], ["O", 0.6169, 0.7255, 0.7416], ["O", 0.9669, 0.9916, 0.8553], ["O", 0.6645, 0.34, 0.9651], ["O", 0.4099, 0.1135, 0.68], ["Sc", 0.6706, 0.9802, 0.9351], ["O", 0.9856, 0.5006, 0.9616], ["O", 0.5023, 0.9928, 0.6289], ["Sc", 0.6824, 0.2324, 0.877], ["Sc", 0.7673, 0.8535, 0.7087], ["Sr", 0.336, 0.9805, 0.932], ["Sc", 0.1924, 0.0988, 0.8597], ["Sc", 0.7353, 0.5448, 0.8817], ["O", 0.6621, 0.3347, 0.6264], ["Sc", 0.9491, 0.9619, 0.901], ["O", 0.5923, 0.7922, 0.9122], ["O", 0.1982, 0.2244, 0.689], ["O", 0.7353, 0.3239, 0.7327], ["Sr", 0.1429, 0.6962, 0.8631], ["O", 0.2872, 0.5128, 0.9026], ["O", 0.3495, 0.661, 0.6274], ["Sc", 0.886, 0.3381, 0.7061], ["O", 0.4326, 0.9966, 0.7985], ["O", 0.5678, 0.528, 0.9057], ["O", 0.0987, 0.9121, 0.6763], ["O", 0.4215, 0.2222, 0.7336], ["Sc", 0.3418, 0.8542, 0.7627], ["O", 0.0148, 0.304, 0.7325], ["O", 0.1621, 0.0884, 0.7743], ["Sc", 0.0241, 0.1759, 0.7615], ["O", 0.329, 0.1587, 0.9634], ["O", 0.1447, 0.6926, 0.9147], ["Sr", 0.3401, 0.3353, 0.93]]}, "definitions": "The barrier for holes is the channel's valence edge less the insulator's, and that for electrons is the insulator's conduction edge less the channel's. By our own rule, the glass's valence edge passes over one filled level for every 20 anions, which in oxides usually puts it 0.2 to 0.7 eV under the highest, and with nitrogen can put it further. Its conduction edge passes over up to as many empty levels that are spread over fewer than ten atoms.", "run_times": ["r²SCAN and HSE06 on the channel's crystal (8 atoms): 8 s on 16 vCPUs (Intel Xeon).", "melt, quench and vibrations of the glass with PET-MAD, 6 runs (103 atoms): 1,212 to 1,484 s each on 4 vCPUs (Intel Xeon).", "r²SCAN relaxation of the glass in the DFT code, 6 runs (103 atoms): 167 to 566 s each on 16 vCPUs (AMD EPYC, Intel Xeon).", "levels of the glass in the DFT code, once with HSE06 and twice with dielectric-dependent PBE0, 6 runs (103 atoms): 235 to 528 s each on 16 vCPUs (AMD EPYC, Intel Xeon).", "melt and quench of the insulator on the channel with PET-MAD, 10 runs (278 atoms): 946 to 2,512 s each on 16 vCPUs (AMD EPYC, Intel Xeon).", "r²SCAN relaxation of the stack in the DFT code, 10 runs (374 atoms): 227 to 465 s each on 16 vCPUs (AMD EPYC, Intel Xeon)."]}